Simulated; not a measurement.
{"formula": "Cu7PSe6", "space_group": "Pna2_1", "property": "a calculation that gave no result", "of": {"calculation": "the study of a defect", "settings": {"put": "vacancy", "on": "Cu", "light": true}}, "method": {"name": "the study of a defect, for the crystal as relaxed in r²SCAN", "program": "VASP 6.6.1"}, "notes": ["The remaining notes are on the crystal's structure and ground state.", "r²SCAN puts Cu's and Ag's filled d levels too high, so such a compound's gap is typically 0.6 to 1.1 eV too narrow, and can close."], "caution": "The crystal's structure or ground state is in some doubt; see the notes after the results.", "structure": {"cell": {"a": 14.366, "b": 7.136, "c": 10.059}, "sites": [["Cu", "4a", 0.0391, 0.073, 0], ["Cu", "4a", 0.0585, 0.4499, 0.3356], ["Cu", "4a", 0.1168, 0.7088, 0.1833], ["Cu", "4a", 0.152, 0.0264, 0.2825], ["Cu", "4a", 0.2138, 0.7242, 0.6672], ["Cu", "4a", 0.2317, 0.411, 0.9656], ["Cu", "4a", 0.2342, 0.5446, 0.4261], ["P", "4a", 0.1272, 0.2479, 0.6676], ["Se", "4a", 0.0076, 0.2489, 0.5274], ["Se", "4a", 0.1113, 0.7672, 0.4202], ["Se", "4a", 0.12, 0.506, 0.7912], ["Se", "4a", 0.1287, 0.9947, 0.7937], ["Se", "4a", 0.1217, 0.2815, 0.1459], ["Se", "4a", 0.2531, 0.2467, 0.5397]], "relaxed_in": "r²SCAN", "starting_structure": "a measured one from the Crystallography Open Database"}, "ground_state": {"method": "r²SCAN", "program": "our DFT code", "energy_above_hull_meV_per_atom": 66, "magnetic_order": "none"}, "notes_on_the_results": {"notes": ["The permittivity, which a charged cell's correction needs, couldn't be calculated. A run of the perturbation theory didn't finish.", "The remaining notes are on the crystal's structure and ground state.", "Learned potentials relaxed some other structures of this formula and put them higher, and DFT didn't calculate them, so one may still be lower."]}, "run_times": {"this_calculation": ["Our DFT code, r²SCAN single point (56 atoms, 12 k-points): 25 s on 16 vCPUs (AMD EPYC).", "Our DFT code, HSE06 single point, 2 runs (56 atoms, 4 k-points): 7.0 to 7.8 min each on 32 vCPUs (AMD EPYC).", "Our DFT code, HSE06 single point with band energies (56 atoms, 4 k-points, bands at 4 k-points): 14 min on 32 vCPUs (AMD EPYC).", "Our DFT code, r²SCAN single point with band energies (56 atoms, 16 k-points, bands at 4 k-points): 35 s on 16 vCPUs (AMD EPYC).", "Our DFT code, r²SCAN DFPT permittivity and Born charges with their ground state (56 atoms, 12 k-points): 2.3 h on 16 vCPUs (AMD EPYC).", "Our DFT code, r²SCAN DFPT Γ-point phonons with their ground state, unfinished (56 atoms, 12 k-points): 20 h on 16 vCPUs (AMD EPYC)."]}}